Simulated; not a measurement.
{"formula": "AlPO4", "space_group": "C2", "property": "refractive index and optical absorption", "method": {"name": "r²SCAN by independent particles, moved to HSE06's gap, without excitons, local fields, phonons or spin–orbit coupling", "program": "dft", "known_error": "In our tests on 54 crystals with direct gaps over 1.2 eV, it missed the refractive index measured below the gap by 3% on average, while Abbe numbers were about a quarter too high, and absorption near the edge was often only half the measured."}, "notes": ["The onsets share the error of HSE06's gap. In our tests on 19 crystals other than halides to which it gave over 6 eV, HSE06 missed the measured gap, mostly an edge of absorption, by 0.65 eV on average, and was usually too narrow.", "The remaining notes are on the crystal's structure and ground state.", "A real form can lie above another if it is made at high pressure or temperature. DFT can also misrank two forms, as r²SCAN puts rutile above anatase, and hcp Co above bcc.", "The gap in r²SCAN is typically 20 to 30% too narrow, by our tests."], "caution": "The crystal's structure or ground state is in some doubt; see the notes after the results.", "structure": {"cell": {"a": 16.654, "b": 5.137, "c": 13.597, "beta": 91.37}, "sites": [["Al", "4c", 0.0494, 0, 0.2313], ["Al", "4c", 0.1481, 0.6058, 0.5367], ["Al", "4c", 0.168, 0.4881, 0.9146], ["P", "4c", 0.054, 0.4998, 0.7307], ["P", "4c", 0.1458, 0.9886, 0.0388], ["P", "4c", 0.165, 0.1054, 0.4127], ["O", "4c", 0.014, 0.6831, 0.2419], ["O", "4c", 0.0262, 0.2185, 0.7412], ["O", "4c", 0.0769, 0.5488, 0.6245], ["O", "4c", 0.0806, 0.0503, 0.1117], ["O", "4c", 0.1321, 0.9152, 0.4884], ["O", "4c", 0.1274, 0.5463, 0.7981], ["O", "4c", 0.1335, 0.7125, 0.9997], ["O", "4c", 0.1315, 0.0431, 0.3105], ["O", "4c", 0.1398, 0.1786, 0.9524], ["O", "4c", 0.1401, 0.3811, 0.441], ["O", "4c", 0.2281, 0.013, 0.0907], ["O", "4c", 0.2437, 0.5829, 0.5902]], "relaxed_in": "r²SCAN", "starting_structure": "a calculated one from the Materials Project"}, "values": {"refractive_index_at_long_wavelengths": 1.43, "electronic_permittivity": 2.03, "refractive_index_at_589_nm": 1.43, "birefringence_at_long_wavelengths": 0.001, "birefringence_at_589_nm": 0.001, "abbe_number": 88, "onset_of_direct_absorption_at_1_per_μm_eV": 8.97, "onset_above_band_gap_eV": 1.53, "onset_of_direct_absorption_at_10_per_μm_eV": 9.53, "direct_absorption_at_589_nm_per_μm": 0, "efficiency_of_an_ideal_solar_cell_0.5_μm_thick_by_direct_absorption_percent": 0.0}, "measured": ["Measured on AlPO4 (P3221): electronic permittivity 2.35 (along c, optical value quoted from Weber's handbook).", "Measured on AlPO4 (P3221): electronic permittivity 2.32 (in the basal plane, optical value quoted from Weber's handbook).", "Measured on AlPO4 (berlinite, P3121): refractive index 1.524 (mean of ordinary and extraordinary indices, wavelength not clearly stated).", "Measured on AlPO4 (berlinite, hexagonal, P3121): refractive index 1.529 (at 589 nm)."], "ground_state": {"method": "r²SCAN", "program": "dft", "energy_above_hull_meV_per_atom": 14, "magnetic_order": "none"}, "notes_on_the_results": {"notes": ["Every transition is moved up by 1.09 eV, which makes the least direct gap 7.48 eV, as in HSE06. The band gap in HSE06 is 7.43 eV, and without phonons nothing is absorbed between the two.", "The transition across r²SCAN's least direct gap, at Γ, is forbidden or nearly so: its Kane energy 2|p|²/m is under 0.01 eV. The first transition at that point whose mean Kane energy is 1 eV or more lies 1.75 eV higher.", "Direct absorption that is under 1 per μm, but can still matter in a thick piece, begins at the least direct gap of 7.48 eV.", "The polarisations' onsets lie close together: their spread, from where one reaches 1 per μm to where all do, is 0.08 eV.", "Up to 14 eV, the mean ε₂, smoothed by 0.1 eV, has a peak of 2.5 at 11.9 eV.", "The remaining notes are on the crystal's structure and ground state.", "The crystal lies 14 meV per atom above another structure of this formula, a measured one (COD 9010367) in space group P3_121."]}, "run_times": {"this_property": ["HSE06 single point with band energies (36 atoms, 15 k-points, bands at 5 k-points): 37 s on 16 vCPUs (AMD EPYC).", "r²SCAN single point with independent-particle optics (36 atoms, 40 k-points, 20-point k-mesh for the optics, 223 bands, k·p interpolation between the k-points): 52 s on 16 vCPUs (AMD EPYC).", "r²SCAN single point with independent-particle optics (36 atoms, 40 k-points, 1 k-point for the optics, 80 empty bands): 27 s on 16 vCPUs (AMD EPYC).", "Together these used 31 vCPU-minutes."]}}